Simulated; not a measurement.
{"formula": "ZnGa4Al15", "space_group": "P4/mmm", "property": "electric field gradients and quadrupole couplings", "method": {"name": "r²SCAN", "program": "dft", "known_error": "In our tests on 74 crystals, 83 quadrupole couplings of various elements lay typically 10% from the measured ones, and within 25% four times in five, though small ones can be far off."}, "notes": ["The gradients are for atoms at rest. Vzz is the tensor's principal value of largest size. A coupling is the size of eQVzz/h, for the isotope's tabulated quadrupole moment Q (Stone, IAEA, INDC(NDS)-0833, 2021). A site's number counts its element's sites in the structure's order."], "caution": "Some of these results are doubtful; see the notes after them.", "structure": {"cell": {"a": 4.001, "c": 20.024}, "sites": [["Zn", "1a", 0, 0, 0], ["Ga", "2g", 0, 0, 0.1992], ["Ga", "2g", 0, 0, 0.3996], ["Al", "1c", 0.5, 0.5, 0], ["Al", "2e", 0, 0.5, 0.5], ["Al", "2h", 0.5, 0.5, 0.1986], ["Al", "2h", 0.5, 0.5, 0.3994], ["Al", "4i", 0, 0.5, 0.098], ["Al", "4i", 0, 0.5, 0.2991]], "relaxed_in": "r²SCAN", "starting_structure": "a calculated one from the Alexandria database"}, "values": {"sites": {"Zn": {"Vzz_1e21_V_per_m2": null}, "Ga1": {"Vzz_1e21_V_per_m2": 0.2, "asymmetry": 0.0, "isotope": "69Ga", "quadrupole_coupling_size_MHz": 0.845, "highest_NQR_line_MHz": 0.423}, "Ga2": {"Vzz_1e21_V_per_m2": null}, "Al1": {"Vzz_1e21_V_per_m2": -0.5, "asymmetry": 0.0, "Vzz_axis": "along c", "isotope": "27Al", "quadrupole_coupling_size_MHz": 1.76, "highest_NQR_line_MHz": 0.528}, "Al2": {"Vzz_1e21_V_per_m2": -0.71, "asymmetry": 0.15, "Vzz_axis": "at right angles to c", "isotope": "27Al", "quadrupole_coupling_size_MHz": 2.5, "highest_NQR_line_MHz": 0.748}, "Al3": {"Vzz_1e21_V_per_m2": -0.7, "asymmetry": 0.0, "Vzz_axis": "along c", "isotope": "27Al", "quadrupole_coupling_size_MHz": 2.49, "highest_NQR_line_MHz": 0.748}, "Al4": {"Vzz_1e21_V_per_m2": -0.69, "asymmetry": 0.0, "Vzz_axis": "along c", "isotope": "27Al", "quadrupole_coupling_size_MHz": 2.45, "highest_NQR_line_MHz": 0.736}, "Al5": {"Vzz_1e21_V_per_m2": -0.69, "asymmetry": 0.03, "Vzz_axis": "at right angles to c", "isotope": "27Al", "quadrupole_coupling_size_MHz": 2.45, "highest_NQR_line_MHz": 0.735}, "Al6": {"Vzz_1e21_V_per_m2": -0.67, "asymmetry": 0.02, "Vzz_axis": "at right angles to c", "isotope": "27Al", "quadrupole_coupling_size_MHz": 2.38, "highest_NQR_line_MHz": 0.712}}}, "ground_state": {"method": "r²SCAN", "program": "dft", "energy_above_hull_meV_per_atom": 51, "magnetic_order": "none"}, "notes_on_the_results": {"notes": ["In 10²¹ V/m², Vzz comes out as −0.1 (asymmetry 0.00) at Zn and +0.22 (asymmetry 0.00) at Ga2. That isn't given as a value, since it changes much with the k-points.", "At Al6, a coarser mesh of k-points changes the gradient by 7%.", "By Löwdin's projections, Al2's p orbital along the axis of Vzz holds 0.68 electrons, and the two across it 0.64 each on average; Al3's p orbital along the axis of Vzz holds 0.68 electrons, and the two across it 0.64 each on average; Al4's p orbital along the axis of Vzz holds 0.69 electrons, and the two across it 0.64 each on average. These counts move charge from anions to cations, so they compare only between sites with like neighbours, and to about 0.03 electron. In our tests an imbalance of under 0.2 electron followed the gradient poorly.", "At Ga1, a coarser mesh of k-points may change the gradient by up to a quarter, or by 0.04 × 10²¹ V/m² where it is small."]}, "run_times": {"this_property": ["r²SCAN single point with electric field gradients, 2 runs (20 atoms): 9 s (288 k-points) and 10 s (576 k-points) on 16 vCPUs (AMD EPYC).", "r²SCAN single point (20 atoms, 676 k-points): 16 s on 16 vCPUs (AMD EPYC).", "Together these used 9.3 vCPU-minutes."]}}